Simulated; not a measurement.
{"formula": "SrMg2Au2Zn2", "space_group": "R-3m", "property": "optical response and colour of a metal", "method": {"name": "r²SCAN", "program": "dft", "known_error": "In our tests on 21 metals, its reflectance near 633 nm missed the measured one by 4 percentage points in the median, but by 19 to 28 in copper, TiN and AuAl₂, and in an earlier test by 38 in VN."}, "notes": ["The spectrum is that of independent particles, without local fields or spin–orbit coupling. The free electrons' damping isn't calculated, but taken as 0.1 eV. The transitions between bands are smeared by 0.1 eV, and their lifetimes, which would smooth peaks and dips, are left out.", "A reflectance is a flat surface's at normal incidence, and the colour is that of its mirror reflection in daylight. They and ε are means over polarisations. The film is free-standing and has that mean ε, and the sunlight is AM1.5G. The sphere is far smaller than the wavelength, and a value for a range is a mean over photon energy. The dip is the lowest clear local minimum from 390 to 750 nm, and its place is only rough.", "r²SCAN puts the filled d bands of Au too high, so any transitions from them begin too low, in a true metal by some tenths of an eV.", "The lowest plasmon is taken as the first energy at which ε₁ rises through zero with an ε₂ under 2, or under 5 if that zero is sharp. The strongest peak of energy loss can lie far higher. Over 8 eV ε₁ often grazes zero, so the plasmon can be many eV wide, and another zero could have counted. Its energy hasn't been tested against measurement."], "structure": {"cell": {"a": 4.529, "c": 25.516}, "sites": [["Sr", "3a", 0, 0, 0], ["Mg", "6c", 0, 0, 0.1338], ["Au", "6c", 0, 0, 0.2419], ["Zn", "6c", 0, 0, 0.4217]], "relaxed_in": "r²SCAN", "starting_structure": "a calculated one from the Alexandria database"}, "values": {"unscreened_plasma_energy_of_free_electrons_eV": 5.97, "least_unscreened_plasma_energy_over_polarisations_eV": 4.0, "polarisation_of_plasmon_and_onset": "across c", "lowest_plasmon_eV": 8.89, "interband_onset_eV": null, "reflectance_percent": {"450 nm": 53, "550 nm": 68, "633 nm": 75, "650 nm": 75}, "permittivity_at_633_nm": {"ε1": -12, "ε2": 7.3}, "dip_in_reflectance": {"wavelength_nm": 500, "reflectance_percent": 48}, "interband_ε2": {"0.5 eV": 58, "0.75 eV": 29, "1 eV": 23, "1.25 eV": 25, "1.5 eV": 12, "2 eV": 6.6, "3 eV": 7.6, "5 eV": 4.7}, "plasmonic_quality_−ε1/ε2_at_633_nm": 1.6, "colour_CIELAB": {"L*": 85, "a*": 5, "b*": 13, "C*": 14}, "sunlight_absorbed_by_an_opaque_piece_percent": 28, "daylight_through_a_10_nm_film_percent": 48, "width_of_hyperbolic_range_eV": 0.0, "absorption_of_a_small_sphere_in_water_um2_per_um3": {"400 to 700 nm": 29, "700 to 1350 nm": 3.9}, "mean_interband_ε2_from_800_to_2500_nm": 27}, "ground_state": {"method": "r²SCAN", "program": "dft", "energy_above_hull_meV_per_atom": 25, "magnetic_order": "none"}, "notes_on_the_results": {"notes": ["The free electrons' plasma energy is 5.97 eV (6.7 across c and 4.0 along c). The plasmon is given for light polarised across c, where the crystal conducts best. That polarisation's ε₁ first rises through zero at 4.80 eV, but with an ε₂ of 3.2 that is too damped to count as a plasmon. With such a loss a zero counts only if its width is under a fifth of its energy, and this one's width is 1.79 eV. The lowest zero that is sharp, or has little loss, is the plasmon at 8.89 eV.", "Up to 8 eV, the mean ε₂ of the transitions between bands has local peaks of 8.4 at 2.7 eV and 5.1 at 5.2 eV. For light polarised across c, the ε₂ of the transitions between bands is already over 1 at 0.3 eV, the lowest energy that is looked at, so no onset is given. A clear window, in which it stays under 1 just above the plasmon, is looked for only where the plasmon lies under 5 eV.", "At 633 nm, by axis, ε is −15 + 5.6i across c and −4.9 + 11i along c. Depending on the polarisation, it reflects 84% across c and 55% along c, a contrast of 29 points.", "Between 0.5 and 5 eV, a small sphere of it in water absorbs with its most prominent peak at 4.25 eV, where its cross-section for each volume is 122 μm² per μm³ and ε is −2.2 + 2.8i for the polarisation that absorbs most. The sphere's plasmon needs ε₁ near −3.5 and a small ε₂.", "From 3.24 eV to 3.51 eV, ε₁ is negative for one polarisation and positive for another, and that is the widest of several such stretches. But to count as hyperbolic it has to be larger in size than ε₂ in both, and no such range is 0.05 eV wide. Within that stretch it comes nearest at 3.40 eV, where ε is −6.3 + 5.2i across c and 0.37 + 6.3i along c."]}, "run_times": {"this_property": ["r²SCAN single point with independent-particle optics (7 atoms, 400 k-points, 97 bands, k·p interpolation between the k-points): 50 s on 4 vCPUs (AMD EPYC)."]}}